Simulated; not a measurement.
{"formula": "La8CoAl2", "space_group": "C2/m", "property": "relaxed structure and formation energy", "method": {"name": "r²SCAN", "program": "dft", "known_error": "On magnetic metals in our tests, it missed measured formation enthalpies by 0.08 eV per atom and volumes by 2% on average. Its competing phases and elements may have used any of our builds. Put on one zero, their energies agreed within 0.13 meV per atom in nine of ten, but about one magnetic run in fifty ended in another state."}, "notes": ["A learned potential took the relaxation's first steps, and DFT finished it. No distortion of lower symmetry was looked for, except any that an order of spins or orbitals brings, so the crystal may be unstable against one.", "The hull is built from a list of measured and predicted phases of these elements, in the same method. Most of those were relaxed by a learned potential and then loosely by DFT, which in a few left the potential's cell as it was.", "In our tests the cohesive energies of 22 transition metals missed by 0.4 eV per atom on average, and a compound carries its elements' errors in proportion.", "The states at the Fermi level are averaged over about 0.1 eV.", "A label such as La1 counts that element's sites, in the structure's order.", "The formation energy is relative to double hcp La, ferromagnetic fcc Co (lower in r²SCAN than its usual form) and fcc Al.", "Our list of phases has no other structure of this formula, so none was compared.", "r²SCAN puts the magnetic metals Cr, Fe and Co too low in energy beside many of their compounds, so one that has been made can seem unstable, most of all where that element is among its competing phases. In our tests, the formation energies of CoSb, Co₂P, Zr₂Co, HfCo₂, FeGe, FeSi and Cr₃Si lay about 0.1 to 0.2 eV per atom above measured ones, but those of Pt's alloys with Cr or Fe (CrPt₃, FePt, FePt₃ and Fe₃Pt) lay about as far below."], "caution": "Some of these results are doubtful; see the notes after them.", "values": {"formation_energy_eV_per_atom": -0.176, "energy_above_hull_meV_per_atom": 30, "cohesive_energy_eV_per_atom": 4.12, "band_gap_eV": 0.0, "states_at_fermi_level_per_eV_per_atom": 0.92, "unenhanced_sommerfeld_coefficient_mJ_per_K2_per_mol_of_atoms": 2.18, "density_g_per_cm3": 6.17, "volume_Å3_per_atom": 29.93, "magnetic_order": "antiferromagnetic", "kind_of_order_is_decided_in_this_method": true, "net_moment_μB_per_formula_unit": 0.0, "dimensions_of_bonding": 3, "is_polar": false, "nearest_neighbours_Å": {"La–Co": 2.54, "La–La": 3.0, "La–Al": 3.31}, "neighbours": {"La1": "1 Co at 2.54 Å, 7 La at 3.24 to 3.97 Å and 2 Al at 3.44 Å", "La2": "1 Co at 3.05 Å, 7 La at 3.21 to 3.75 Å and 3 Al (2 at 3.31 and 1 at 3.42 Å)", "La3": "8 La at 3.21 to 4.05 Å and 4 Al (1 at 3.36, 2 at 3.40 and 1 at 3.65 Å)", "La4": "8 La (3 at 3.00 to 3.24 and 5 at 3.74 to 4.05 Å), 2 Co at 3.13 Å and 2 Al at 3.50 and 3.67 Å", "Co": "8 La (2 at 2.54, 2 at 3.05 and 4 at 3.13 Å, the nearest two 180° apart)", "Al": "11 La at 3.31 to 3.67 Å"}, "lowest_mixture_of_other_formulas": [{"formula": "La3Al", "space_group": "P6_3/mmc", "share_of_atoms": 0.623, "formation_energy_eV_per_atom": -0.259, "structure_is_from": "the Materials Project"}, {"formula": "La4Co", "space_group": "I4_1/amd", "share_of_atoms": 0.325, "formation_energy_eV_per_atom": -0.05, "structure_is_from": "Alexandria"}, {"formula": "CoAl", "space_group": "Pm-3m", "share_of_atoms": 0.052, "formation_energy_eV_per_atom": -0.537, "structure_is_from": "the Materials Project"}], "energy_above_that_mixture_meV_per_atom": 30}, "structure": {"cell": {"a": 18.861, "b": 5.5, "c": 6.849, "beta": 112.06}, "sites": [["La", "4i", 0.0886, 0, 0.3864], ["La", "4i", 0.149, 0, 0.9231], ["La", "4i", 0.2851, 0, 0.7494], ["La", "4i", 0.4957, 0, 0.2139], ["Co", "2a", 0, 0, 0], ["Al", "4i", 0.327, 0, 0.3144]], "relaxed_in": "r²SCAN", "before_relaxation": {"source": "a calculated one from the Alexandria database", "space_group": "C2/m", "cell": {"a": 18.601, "b": 5.503, "c": 6.882, "beta": 111.53}, "sites": [["La", "4i", 0.0902, 0, 0.3943], ["La", "4i", 0.1489, 0, 0.9265], ["La", "4i", 0.2874, 0, 0.7435], ["La", "4i", 0.4947, 0, 0.2146], ["Co", "2a", 0, 0, 0], ["Al", "4i", 0.3265, 0, 0.3109]]}}, "notes_on_the_results": {"notes": ["The relaxed crystal is itself among the listed phases, one from Alexandria.", "DFT often gives a metal weak moments that the real one lacks, so this one's may not be real."]}, "run_times": {"relaxation_and_ground_state": ["The learned potential PET-OMat, first guess at the structure, which DFT may not use (11 atoms): 7 s on 4 vCPUs (Intel Xeon).", "r²SCAN single point, 2 runs (11 atoms): 20 s (120 k-points, light settings) and 21 s (36 k-points, spin-polarised) on 4 vCPUs (AMD EPYC).", "r²SCAN single point, 11 runs (spin-polarised): from 15 s (11 atoms, 120 k-points, light settings) to 78 s (22 atoms, 144 k-points) on 16 vCPUs (AMD EPYC), summing to 5.4 min.", "r²SCAN relaxation (11 atoms, 144 k-points, spin-polarised, 8 steps): 74 s on 16 vCPUs (AMD EPYC).", "r²SCAN single point with band energies (22 atoms, 144 k-points, bands at 131 k-points, spin-polarised): 4.2 min on 16 vCPUs (AMD EPYC).", "Together these used 2.9 vCPU-hours."]}}